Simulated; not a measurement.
{"formula": "TiO2", "space_group": "Pnma", "property": "spin–orbit splittings at the band edges", "method": {"name": "r²SCAN with spin–orbit coupling", "program": "dft", "known_error": "In our tests on 11 semiconductors with no atom heavier than tellurium, r²SCAN's split-off energies were typically 5% under the measured ones (in Carrier and Wei, arXiv:cond-mat/0403409), while its gaps are usually too narrow, and its spin splittings have had only one test against measurement (Sakano et al., arXiv:1205.3005)."}, "notes": ["The bands, and so the gap, were made self-consistent with spin–orbit coupling, with no atom moved.", "The crystal has an inversion, which with time reversal keeps every level twofold, so no band's spins are split.", "Coordinates of k are in the reciprocal axes of the conventional cell.", "The remaining notes are on the crystal's structure and ground state.", "A crystal with this formula and space group has been made, but this one began from another, predicted structure, and needn't have the same arrangement of atoms.", "In a wide-gap oxide of Ti, V, Nb, Ta, Mo or W, the gap in r²SCAN is typically 0 to 15% below the measured edge of absorption, by our tests."], "caution": "The crystal's structure or ground state is in some doubt; see the notes after the results.", "values": {"r²SCAN_gap_without_the_coupling_eV": 3.56, "r²SCAN_gap_with_the_coupling_eV": 3.56, "valence_top_at": "near k = (0, 0.33, 0)", "conduction_bottom_at": "Γ", "valence_spin_splitting_meV": 0, "valence_spin_splitting_coefficient_α_eV_Å": 0, "conduction_spin_splitting_meV": 0, "conduction_spin_splitting_coefficient_α_eV_Å": 0}, "measured": ["Measured on TiO2 (anatase, I41/amd): band gap 3.3 eV (powder, UV-vis diffuse reflectance).", "Measured on TiO2 (phase not stated): band gap 3.0 eV (bulk).", "Measured on TiO2 (phase not stated): band gap 3.05 eV (above 800 K)."], "structure": {"cell": {"a": 5.843, "b": 3.721, "c": 9.038}, "sites": [["Ti", "4c", 0.008, 0.25, 0.1356], ["O", "4c", 0.2775, 0.25, 0.2247], ["O", "4c", 0.5355, 0.25, 0.5831]], "relaxed_in": "r²SCAN", "starting_structure": "a calculated one from the Materials Project"}, "ground_state": {"method": "r²SCAN", "program": "dft", "energy_above_hull_meV_per_atom": 67, "magnetic_order": "none"}, "notes_on_the_results": {"notes": ["Without the coupling, neither edge is a threefold level that lies clear of the other bands, so no split-off energy is given.", "The remaining notes are on the crystal's structure and ground state.", "The crystal's relaxation moved far from the starting structure.", "The crystal lies 67 meV per atom above another structure of this formula, a measured one (COD 7206075) in space group I4_1/amd."]}, "run_times": {"this_property": ["r²SCAN+SOC single point with band energies (12 atoms, 48 k-points, with a search for the band edges over many further k-points): 10 s on 16 vCPUs (Intel Xeon)."]}}